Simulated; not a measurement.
{"formula": "Rb2TlCeCl6", "space_group": "P2_1/c", "property": "band gap", "method": {"name": "HSE06, without phonons or spin–orbit coupling", "program": "dft", "known_error": "We have no test on such magnets, and in our tests on 44 magnetic insulators of 3d metals HSE06 missed the measured gap by 0.7 eV on average."}, "notes": ["Spin–orbit coupling, which is left out, may narrow this gap.", "In our tests on 202 insulators with thallium, it took 0.15 eV off the gap in the median, and up to 1.0.", "Coordinates of k are in the reciprocal axes of the conventional cell.", "The remaining notes are on the crystal's structure and ground state.", "r²SCAN+U can choose the wrong magnetic order, or give one to a crystal that really has none."], "caution": "The crystal's structure or ground state is in some doubt; see the notes after the results.", "structure": {"cell": {"a": 7.696, "b": 8.279, "c": 13.132, "beta": 123.17}, "sites": [["Rb", "4e", 0.2121, 0.077, 0.7435], ["Tl", "2a", 0, 0, 0], ["Ce", "2d", 0.5, 0, 0.5], ["Cl", "4e", 0.1557, 0.1775, 0.4474], ["Cl", "4e", 0.2578, 0.7222, 0.4276], ["Cl", "4e", 0.3941, 0.0548, 0.2652]], "relaxed_in": "r²SCAN+U (U = 1 eV on Ce)", "starting_structure": "a calculated one from the Alexandria database"}, "values": {"band_gap_eV": 4.78, "gap_type": "direct", "valence_top_at": "zone-boundary point k = (0.5, 0.5, −0.5)", "conduction_bottom_at": "zone-boundary point k = (0.5, 0.5, −0.5)", "least_direct_gap_eV": 4.78, "band_gap_with_spin_orbit_eV": null, "sizes_of_the_largest_moments_within_atomic_spheres_μB": {"Ce": 0.98}}, "ground_state": {"method": "r²SCAN+U", "program": "dft", "energy_above_hull_meV_per_atom": 27, "band_gap_eV": 2.14, "band_gap_with_spin_orbit_eV": 2.06, "magnetic_order": "ferromagnetic", "kind_of_order_is_decided_in_this_method": false}, "notes_on_the_results": {"notes": ["Both edges belong to the majority spin.", "The valence bands are as high at Γ, to within 0.01 eV.", "HSE06 with spin–orbit coupling isn't set up here for magnets. The change that the coupling makes in r²SCAN+U would leave a gap of 4.69 eV, but what it does to this partly filled shell there needn't hold in HSE06.", "The remaining notes are on the crystal's structure and ground state.", "The magnetic order is undecided, since the lowest states are too close to rank with confidence. The spins lie 7.7 Å or more apart and hardly couple, so they would be paramagnetic at all but the lowest temperatures."]}, "run_times": {"this_property": ["HSE06 single point with band energies (20 atoms, 12 k-points, bands at 6 k-points, spin-polarised): 13 min on 32 vCPUs (Intel Xeon)."]}}